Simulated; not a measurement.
{"formula": "Ti10GeBi6", "space_group": "P-31m", "property": "Bader charges", "method": {"name": "r²SCAN, with Bader's analysis of the density", "program": "our DFT code", "known_error": "In our tests on over 100 crystals, our DFT code's and VASP's mean charges of an element differed by 0.01 e in the median, and by about 0.3 e at most, in perchlorates, where our DFT code's match a calculation with all the electrons."}, "notes": ["Sites are numbered by element in the order of the structure's list, and are given only where an element's atoms differ by 0.05 e or more.", "A Bader charge is not an oxidation state: in a salt it's usually smaller, and in an alloy it also counts how the atoms share the space.", "Our own script averages the atoms' charges, and gives any maximum of the density on a bond between two like atoms of a non-metal or metalloid to those atoms.", "Electrons between the atoms, as in an electride, count as an atom's unless the density has a maximum there.", "The values leave out spin–orbit coupling."], "caution": "The crystal's structure or ground state is in some doubt; see the notes after the results.", "structure": {"cell": {"a": 8.296, "c": 5.609}, "sites": [["Ti", "2c", "1/3", "2/3", 0], ["Ti", "2d", "1/3", "2/3", 0.5], ["Ti", "6k", 0.2531, 0, 0.2658], ["Ge", "1a", 0, 0, 0], ["Bi", "6k", 0.388, 0, 0.7513]], "relaxed_in": "r²SCAN", "starting_structure": "a calculated one from the Alexandria database"}, "values": {"mean_charges_e": {"Ti": 1.03, "Ge": -1.57, "Bi": -1.45}, "charges_of_unlike_sites_e": {"Ti1": 0.92, "Ti2": 0.9, "Ti3": 1.1}, "mean_basin_volumes_Å3": {"Ti": 13.1, "Ge": 24.0, "Bi": 29.9}}, "ground_state": {"method": "r²SCAN", "program": "our DFT code", "energy_above_hull_meV_per_atom": 69, "magnetic_order": "ferrimagnetic", "kind_of_order_is_decided_in_this_method": false}, "notes_on_the_results": {"notes": ["The remaining notes are on the crystal's structure and ground state.", "The magnetic order is undecided, since the lowest states are too close to rank with confidence. DFT often gives a metal weak moments that the real one lacks, so this one's may not be real."]}, "run_times": {"this_property": ["Our DFT code, r²SCAN single point with Bader charges (17 atoms, 324 k-points, spin-polarised): 2.5 min on 16 vCPUs (Intel Xeon)."]}}